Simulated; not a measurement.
{"formula": "Ti3NiAl2C", "space_group": "Fd-3m", "property": "magnetic ground state among collinear orders", "method": {"name": "r²SCAN", "program": "dft", "known_error": "On metals of V to Ni other than oxides and halides in our tests, it told rightly whether a magnet has a net moment or is an antiferromagnet in 82 of 96, made strong magnets' net moments 14% too large on average, and gave moments to 13 of 22 that have no magnetic order. Its competing phases and elements may have used one too. Put on one zero, their energies agreed within 0.13 meV per atom in nine of ten, but about one magnetic run in fifty ended in another state."}, "structure": {"origin_choice": 2, "cell": {"a": 11.41}, "sites": [["Ti", "48f", 0.4355, 0.125, 0.125], ["Ni", "16c", 0, 0, 0], ["Al", "32e", 0.2074, 0.2074, 0.2074], ["C", "16d", 0.5, 0.5, 0.5]], "relaxed_in": "r²SCAN", "starting_structure": "a calculated one from the Materials Project"}, "values": {"magnetic_order": "none", "kind_of_order_is_decided_in_this_method": true, "net_moment_μB_per_formula_unit": 0.0}, "ground_state": {"method": "r²SCAN", "program": "dft", "energy_above_hull_meV_per_atom": 0}, "notes_on_the_results": {"notes": ["No lower state came from starting with parallel or opposed spins."]}}